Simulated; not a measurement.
{"formula": "Sr2MgAu4Sn3", "space_group": "P-4m2", "property": "relaxed structure and formation energy", "method": {"name": "r²SCAN", "program": "our DFT code", "known_error": "On alloys and other crystals with few anions or none in our tests, it missed measured formation enthalpies by 0.05 eV per atom and volumes by 1.5% on average. Its competing phases and elements may have used any of our builds. Put on one zero, their energies agreed within 0.13 meV per atom in nine of ten, but about one magnetic run in fifty ended in another state."}, "notes": ["A learned potential took the relaxation's first steps, and DFT finished it. No distortion of lower symmetry was looked for, except any that an order of spins or orbitals brings, so the crystal may be unstable against one.", "The values with spin–orbit coupling rest on a further run, with no atom moved. All the others leave it out. In our tests on six compounds, our DFT code and VASP differed by 0.01 eV per atom on average in the coupling's effect on the formation energy.", "The hull is built from a list of measured and predicted phases of these elements, in the same method. Most of those were relaxed by a learned potential and then loosely by DFT, which in a few left the potential's cell as it was.", "In our tests the cohesive energies of 22 transition metals missed by 0.4 eV per atom on average, and a compound carries its elements' errors in proportion.", "The states at the Fermi level are averaged over about 0.1 eV.", "A label such as Au1 counts that element's sites, in the structure's order.", "The formation energy is relative to fcc Sr (ferromagnetic in r²SCAN, unlike the real metal; the moments lower that metal by about 8 meV per Sr atom), hcp Mg, fcc Au and grey Sn.", "Our list of phases has no other structure of this formula, so none was compared.", "r²SCAN puts grey tin, the reference for Sn, about 0.1 eV per atom too far below white tin, the metal (against the real difference in Mehl et al., arXiv:2010.07168). So a metal's formation energy can be about 0.1 eV too high for each Sn atom, as our fit to measured intermetallics also finds, with a wide scatter. That changes its energy above the hull only where elemental Sn is a competing phase."], "structure": {"cell": {"a": 4.678, "c": 11.25}, "sites": [["Sr", "2g", 0, 0.5, 0.262], ["Mg", "1a", 0, 0, 0], ["Au", "1c", 0.5, 0.5, 0.5], ["Au", "1d", 0, 0, 0.5], ["Au", "2g", 0, 0.5, 0.8704], ["Sn", "1b", 0.5, 0.5, 0], ["Sn", "2g", 0, 0.5, 0.6315]], "relaxed_in": "r²SCAN", "before_relaxation": {"source": "a calculated one from the Alexandria database", "space_group": "P-4m2", "cell": {"a": 4.696, "c": 11.473}, "sites": [["Sr", "2g", 0, 0.5, 0.2616], ["Mg", "1a", 0, 0, 0], ["Au", "1c", 0.5, 0.5, 0.5], ["Au", "1d", 0, 0, 0.5], ["Au", "2g", 0, 0.5, 0.8692], ["Sn", "1b", 0.5, 0.5, 0], ["Sn", "2g", 0, 0.5, 0.6325]]}}, "values": {"formation_energy_eV_per_atom": -0.638, "energy_above_hull_meV_per_atom": 21, "cohesive_energy_eV_per_atom": 3.52, "band_gap_eV": 0.0, "states_at_fermi_level_per_eV_per_atom": 0.42, "unenhanced_sommerfeld_coefficient_mJ_per_K2_per_mol_of_atoms": 0.98, "density_g_per_cm3": 9.06, "volume_Å3_per_atom": 24.62, "magnetic_order": "none", "formation_energy_with_spin_orbit_eV_per_atom": -0.649, "band_gap_with_spin_orbit_eV": 0.0, "states_at_fermi_level_with_spin_orbit_per_eV_per_atom": 0.41, "dimensions_of_bonding": 3, "is_polar": false, "nearest_neighbours_Å": {"Au–Sn": 2.69, "Mg–Au": 2.76, "Sr–Sn": 3.52}, "neighbours": {"Sr": "6 Sn (4 at 3.52 and 2 at 3.76 Å), 8 Au (4 at 3.56 and 4 at 3.63 Å) and 2 Mg at 3.76 Å [1 more Sn at 4.16 Å]", "Mg": "4 Au at 2.76 Å, 4 Sn at 3.31 Å and 4 Sr at 3.76 Å [distorted cuboctahedron]", "Au1 and Au2": "4 Sn at 2.77 Å, 4 Au at 3.31 Å and 4 Sr at 3.56 Å", "Au3": "3 Sn (1 at 2.69 and 2 at 2.76 Å), 2 Mg at 2.76 Å and 4 Sr at 3.63 Å", "Sn1": "4 Au at 2.76 Å, 4 Mg at 3.31 Å and 4 Sr at 3.76 Å [distorted cuboctahedron]", "Sn2": "5 Au (1 at 2.69 and 4 at 2.77 Å) and 4 Sr at 3.52 Å [1 more Sr at 4.16 Å]"}, "lowest_mixture_of_other_formulas": [{"formula": "SrAu2Sn2", "space_group": "P4/nmm", "share_of_atoms": 0.5, "formation_energy_eV_per_atom": -0.585, "structure_is_from": "the Materials Project"}, {"formula": "SrAuSn", "space_group": "Pnma", "share_of_atoms": 0.3, "formation_energy_eV_per_atom": -0.815, "structure_is_from": "the Materials Project"}, {"formula": "MgAu", "space_group": "Pm-3m", "share_of_atoms": 0.2, "formation_energy_eV_per_atom": -0.61, "structure_is_from": "the Materials Project"}], "energy_above_that_mixture_meV_per_atom": 21}, "notes_on_the_results": {"notes": ["No lower state came from starting with parallel spins."]}, "run_times": {"relaxation_and_ground_state": ["The learned potential PET-MAD, first guess at the structure, which DFT may not use (10 atoms): 13 s on 4 vCPUs (Intel Xeon).", "Our DFT code, r²SCAN single point, 5 runs (10 atoms): from 14 s (128 k-points, light settings) to 42 s (384 k-points) on 4 vCPUs (AMD EPYC), summing to 2.2 min.", "Our DFT code, r²SCAN relaxation (10 atoms, 192 k-points, 6 steps): 20 s on 16 vCPUs (AMD EPYC).", "Our DFT code, r²SCAN single point with band energies (10 atoms, 196 k-points, bands at 101 k-points): 15 s on 16 vCPUs (AMD EPYC).", "Our DFT code, r²SCAN single point with density of states (10 atoms, 72 k-points, 576-point k-mesh for the density of states): 28 s on 4 vCPUs (AMD EPYC).", "Our DFT code, r²SCAN+SOC single point with density of states (10 atoms, 72 k-points, 576-point k-mesh for the density of states): 34 s on 16 vCPUs (AMD EPYC).", "Together these used 30 vCPU-minutes."]}}